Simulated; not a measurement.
{"material": "amorphous Zr₆₃B₂₂Ti₁₅", "family": "amorphous metals", "design": {"base": "Zr", "second": "B", "second_percent": 22, "third": "Ti", "third_percent": 15, "fourth": null, "fourth_percent": 0}, "nominal_atomic_percent": {"B": 22.0, "Ti": 15.0, "Zr": 63.0}, "method": "The learned potential PET-MAD-S 1.6 cooled 6 melts of about 100 atoms (starting temperature 3800 to 4000 K) at 100 to 110 K/ps, with its pressure corrected to DFT's, to 45% of their starting temperature, and then to 300 K in a few ps. r²SCAN then relaxed each glass's atoms and volume at 0 K. So fast a quench leaves more disorder than a real glass has, and the composition may really crystallise or unmix. VASP then calculated the cells in r²SCAN at one k-point, without spin. A cell counts as relaxed if no force is over 0.15 eV/Å. A learned potential proposes how the ions follow a strain, and directions in which it slides are pinned. That can leave one cell's modulus a fifth too high. The moduli are Voigt's averages, an upper bound. Neighbours are counted within the mean of their solid-angle shells (but within 0.4 Å of the sum of their covalent radii for a pair of B or P with B, Si, P or Ge), and their means are over the atoms. The mean bond length averages each kind of bond's median. In the list of neighbours alone, the pairs of Zr with any metal are instead counted up to the first minimum in each pair's radial distribution function, pooled over our metallic glasses: 4.06 Å for Ti–Zr and 4.18 Å for Zr–Zr. Those minima are broad, and cutoffs that were 0.1 Å shorter would lower the count around Zr by 2%. The longest of those pairs needn't touch. The solid-angle shells leave out a large atom's furthest neighbours, so the mean coordination number is under this list's average of 13.1, and the mean bond length is shorter than it would be over this list's pairs. Counts up to those minima weren't in the check against measurements. The formation energy is from the elements' crystals and molecules, whose runs had their own cutoff and k-meshes, with no correction.", "check_against_measurements": {"summary": "Against measurements on amorphous metals, this method's mean error, and its root-mean-square error in a change, were: density 3% high and 9% (31 cases); Young's modulus 9% low and 17% (58 cases, and 2 with no value). Over amorphous materials of all sorts, they were 1% high and 2% for 50 bond lengths, and 1% high and 13% for 53 coordination numbers. No formation energy or thermal conductivity was compared. Magnetisations were compared almost only for alloys rich in Fe, Co and Ni. The spins start parallel, so a dilute alloy can keep a moment here and really be no ferromagnet, as Co₄₅Y₅₅ did, with 0.12 T.", "properties": {"density": {"bar": "missed, with an error in a change of 9%, against a bar of 5.5% and 80% for predicting no change", "least_change_taken_as_resolved": "10%"}, "Young's modulus": {"bar": "missed, with an error in a change of 17% (20% among films), against a bar of 11% and 81% for predicting no change", "least_change_taken_as_resolved": "22%"}}}, "density_g_per_cm3": {"mean": 6.002, "standard_error": 0.007, "cells": 6}, "youngs_modulus_gpa": null, "mean_coordination": {"mean": 11.697, "standard_error": 0.046, "cells": 6}, "mean_bond_length_angstrom": {"mean": 2.955, "standard_error": 0.003, "cells": 6}, "formation_energy_ev_per_atom": {"mean": -0.115, "standard_error": 0.002, "cells": 6}, "reuss_lower_bound_on_youngs_modulus_gpa": null, "neighbours": {"B": {"B": {"number": 0.697, "median_distance_angstrom": 1.752}, "Ti": {"number": 1.583, "median_distance_angstrom": 2.375}, "Zr": {"number": 6.061, "median_distance_angstrom": 2.552}}, "Ti": {"B": {"number": 2.322, "median_distance_angstrom": 2.375}, "Ti": {"number": 1.756, "median_distance_angstrom": 2.898}, "Zr": {"number": 9.2, "median_distance_angstrom": 3.098}}, "Zr": {"B": {"number": 2.116, "median_distance_angstrom": 2.552}, "Ti": {"number": 2.19, "median_distance_angstrom": 3.098}, "Zr": {"number": 10.333, "median_distance_angstrom": 3.261}}}, "notes_on_the_results": {"why_null": "Values of youngs_modulus_gpa and reuss_lower_bound_on_youngs_modulus_gpa that aren't known to be sound are left out.", "remarks": ["Cell 2 gave no elastic constants. The learned potential, which proposes the ions' moves, kept sliding into other minima."]}, "run_times": ["melt and quench on the learned potential PET-MAD-S 1.6 (with VASP's single points, to correct its pressure), 6 runs (100 atoms): 5,030 to 7,250 s each on 4 vCPUs (AMD EPYC, Intel Xeon).", "r²SCAN relaxation in VASP, 6 runs (100 atoms): 2,132 to 5,038 s each on 16 vCPUs (AMD EPYC).", "r²SCAN elastic constants in VASP, 5 runs (100 atoms): 2,721 to 3,994 s each on 16 vCPUs (AMD EPYC, Intel Xeon).", "r²SCAN elastic constants in VASP, with no result: 625 s on 16 vCPUs (AMD EPYC)."]}